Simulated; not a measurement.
{"formula": "MgGa2SiN4", "space_group": "I-42m", "property": "vacancy", "of": {"defect": "Si vacancy", "ends_as": "another defect, in which one N atom has moved into the empty site", "charge": 0}, "method": {"name": "r²SCAN supercell, relaxed in a fixed cell", "program": "dft", "known_error": "In 25 pure metals the vacancy's energy was 0.3 eV from the measured one on average and up to 1.1 eV off, and five vacancies other than O's in compounds with a gap were 0.2 to 1.1 eV too low; no alloy or metallic compound was checked, and of magnetic compounds only two oxides, whose O vacancies were 0.3 and 0.9 eV too high."}, "notes": ["Those differ slightly, which adds to the error of any difference between the runs, and can by itself fail a check.", "It is in a supercell of 96 atoms that repeats every 10.5 Å.", "In the compound the chemical potential of Si is at most its element's, and wherever it is lower, the vacancy costs less by as much.", "Only the neutral defect was calculated, though in a crystal with a gap a charged one may cost less.", "The remaining notes are on the crystal's structure and ground state.", "The gap in r²SCAN is typically 20 to 30% too narrow, by our tests."], "caution": "Some of these results are doubtful; see the notes after them.", "values": {"formation_energy_with_its_atom_put_in_its_element_eV": 10.4, "element_as": "Si (space group Fd-3m)", "change_of_net_moment_muB": 0.0}, "structure": {"cell": {"a": 4.538, "c": 8.505}, "sites": [["Mg", "2a", 0, 0, 0], ["Ga", "4d", 0, 0.5, 0.25], ["Si", "2b", 0, 0, 0.5], ["N", "8i", 0.2211, 0.2211, 0.3793]], "relaxed_in": "r²SCAN", "starting_structure": "a calculated one from the Alexandria database"}, "ground_state": {"method": "r²SCAN", "program": "dft", "energy_above_hull_meV_per_atom": 29, "magnetic_order": "none"}, "notes_on_the_results": {"notes": ["With no atom moved, it would take 13.84 eV in a run without spin, and perhaps far less with spin.", "Relaxing moves the nearest atoms: 4 N by 0.14 to 1.56 Å inwards. One N atom has left its own site and ends in the empty one. The distances that shorten by 0.4 Å or more, to under 3.6 Å, are 3 N–N from 2.86 to 1.53 Å, 2 Mg–N from 3.66 to 3.13 Å, 1 Mg–N from 4.74 to 3.15 Å, 2 Ga–N from 3.54 to 2.96 Å, 2 Ga–N from 4.65 to 2.98 Å, 2 Ga–N from 3.60 to 3.10 Å and 2 more, which may include new bonds.", "The crystal's gap in r²SCAN is 3.32 eV, and the vacancy leaves 2.0 electrons in it, about 0.4 eV above the valence band, and 2.0 electrons in it, about 1.3 eV above the valence band.", "A learned potential (PET-OMat) gave DFT its first guess. It also pushed the atoms around this vacancy to look for other minima, and the lowest that it reached in that way led DFT to the same energy as another starting structure. Five further starting structures for DFT had a new bond or two between the vacancy's anions, or one anion moved into the empty site. One of the second kind gave the lowest form. Also relaxed: the same site from the undistorted crystal, 0.84 eV higher (its largest move is N's 0.32 Å); the same site from a starting structure with bonded anions, 0.91 eV higher (its largest move is N's 2.02 Å, its shortest new contact is N–N at 1.31 Å and its highest filled level lies about 1.3 eV above the valence band); the same site from its first guess, 0.95 eV higher (its largest move is N's 0.90 Å, its shortest new contact is N–N at 1.37 Å and its highest filled level lies about 1.1 eV above the valence band); the same site from a starting structure with bonded anions, 1.02 eV higher; the same site from a starting structure with bonded anions, 1.71 eV higher; the same site from a starting structure with bonded anions, 2.43 eV higher."]}, "run_times": {"this_property": ["The learned potential PET-OMat, relaxations of a supercell with a vacancy (95 atoms, 1 defect position): 84 s on 16 vCPUs (AMD EPYC).", "r²SCAN relaxation in a fixed cell, 15 runs (8 k-points): from 30 s (96 atoms, 5 steps) to 2.4 min (95 atoms, spin-polarised, 6 steps) on 16 vCPUs, summing to 20 min.", "r²SCAN single point, 21 runs (95 atoms): from 21 s (8 k-points) to 97 s (8 k-points, spin-polarised) on 16 vCPUs, summing to 20 min.", "r²SCAN single point, 2 runs (8 atoms): 5 s (96 k-points) and 11 s (216 k-points) on 4 vCPUs.", "r²SCAN single point, 4 runs (95 atoms, 8 k-points, spin-polarised): 3.1 to 3.5 min each on 16 vCPUs (AMD EPYC), summing to 13 min.", "Together these used 15 vCPU-hours.", "Its runs, timed or not, include those on the perfect crystal, but not any shared ones behind its element's energy."]}}